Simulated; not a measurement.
{"formula": "Ag7Zn2InSb2", "space_group": "Cmmm", "property": "orbital make-up of the electronic states", "method": {"name": "r²SCAN, with Löwdin's projections of the states", "program": "our DFT code", "known_error": "In our tests on 61 crystals, our DFT code and VASP agreed within 0.05 eV on a centre and 1 point on a share nine times in ten, but another choice of orbitals often changes a share by 10 to 60% of itself, and typically moves a centre by 0.1 eV, or by 0.3 for an early metal's d and 0.7 for a metal's p."}, "notes": ["Our DFT code projects the states on free atoms' orbitals, made orthogonal by Löwdin's method, and our own script averages over energy, so counts and shares are approximate.", "A shell's centre is the mean energy of the middle 80% of its filled states, over all its element's atoms, and its marks are the means around their 10% and 90% points. Its count includes its share of the bonds, so a formally empty shell has one too.", "In our tests against measurement (in arXiv:1505.05245 and arXiv:2007.11150), r²SCAN put the d states of Zn and Cd 1.6 to 3.2 eV too high.", "Energies are from the Fermi level, and states are counted down to −12 eV, or −17 for Zn 3d, In 5s, In 5p, Sb 5s and Sb 5p. A shell may have gaps between its marks, so its centre is a mean and needn't be a level. Weight in a distant band can pull a mark far out, and the centre too.", "Densities of states are of both spins, and are converged to about 5%, except beside narrow peaks and in dips. Those at the Fermi level are averaged over about 0.1 eV, so beside a steep edge they take in its tail.", "The rest of the states lies in shells that aren't named, such as most elements' outer s, or in no orbital, as between the atoms. Most metals' empty p shells aren't projected on, so their neighbours' counts and shares take in part of that weight.", "These states are calculated without spin–orbit coupling, which would split In 5p and Sb 5p."], "structure": {"cell": {"a": 5.874, "b": 5.971, "c": 13.129}, "sites": [["Ag", "2a", 0, 0, 0], ["Ag", "4h", 0.2337, 0, 0.5], ["Ag", "8m", 0.25, 0.25, 0.161], ["Zn", "4k", 0, 0, 0.3181], ["In", "2b", 0.5, 0, 0], ["Sb", "4l", 0, 0.5, 0.3204]], "relaxed_in": "r²SCAN", "starting_structure": "a calculated one from the Alexandria database"}, "values": {"filled_shells": {"Ag 4d": {"electrons_per_atom": 9.8, "centre_eV": -5.08, "lower_mark_eV": -6.2, "upper_mark_eV": -3.9}, "Zn 3d": {"electrons_per_atom": 10.0, "centre_eV": -7.69, "lower_mark_eV": -7.8, "upper_mark_eV": -7.3}, "In 5s": {"electrons_per_atom": 1.4, "centre_eV": -5.92, "lower_mark_eV": -8.3, "upper_mark_eV": -1.2}, "In 5p": {"electrons_per_atom": 2.5, "centre_eV": -3.39, "lower_mark_eV": -6.5, "upper_mark_eV": -0.6}, "Sb 5s": {"electrons_per_atom": 1.8, "centre_eV": -9.52, "lower_mark_eV": -11.1, "upper_mark_eV": -3.3}, "Sb 5p": {"electrons_per_atom": 4.1, "centre_eV": -3.33, "lower_mark_eV": -6.7, "upper_mark_eV": -0.6}}, "states_at_the_fermi_level_per_eV_per_atom": 0.26, "mean_states_per_eV_per_atom_in_ranges_from_the_fermi_level": {"−1.5 to 0 eV": 0.33, "−0.3 to 0 eV": 0.29, "0 to 0.3 eV": 0.24, "0 to 1.5 eV": 0.26}, "shares_at_the_fermi_level_percent": {"Sb 5p": 34, "In 5p": 13, "Ag 4d": 10, "In 5s": 3, "Sb 5s": 2, "Zn 3d": 1, "the rest": 37}, "states_at_the_fermi_level_per_eV_per_atom_of_its_element": {"Ag 4d": 0.045, "Zn 3d": 0.01, "In 5s": 0.11, "In 5p": 0.41, "Sb 5s": 0.031, "Sb 5p": 0.53}}, "ground_state": {"method": "r²SCAN", "program": "our DFT code", "energy_above_hull_meV_per_atom": 119, "magnetic_order": "none"}, "notes_on_the_results": {"notes": ["Within 1.5 eV of the Fermi level the density of states, per eV and atom and averaged over about 0.1 eV, is highest (0.38) at −1.35 eV. Within 1.5 eV of the Fermi level it is lowest (0.20) at +0.80 eV."]}, "run_times": {"this_property": ["Our DFT code, r²SCAN single point with density of states (12 atoms, 243 k-points, 1,280-point k-mesh for the density of states): 39 s on 16 vCPUs (Intel Xeon)."]}}